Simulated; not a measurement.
{"formula": "V2FeNi6", "space_group": "C2/m", "property": "plasma frequency and Fermi velocity", "method": {"name": "r²SCAN", "program": "The DFT code and BoltzTraP2 26.3.1", "known_error": "In our tests on 28 metals, its plasma frequencies missed the measured ones by 13% in the median and were mostly too high, most of all in the magnets Fe and FeSn, at 1.7 and 2.6 times the measured."}, "notes": ["BoltzTraP2 interpolated the bands from 1513 irreducible k-points. The sums over the Fermi surface are at 300 K, without spin–orbit coupling. The plasma frequency is Drude's, unscreened. All electrons are taken to have one mean free path λ, which isn't calculated. Correlations that make electrons heavier are left out.", "These are the figures of the magnetic order that is given, and can change much with that order.", "The remaining notes are on the crystal's structure and ground state.", "r²SCAN puts the magnetic metals Cr, Fe and Co too low in energy beside many of their compounds, so one that has been made can seem unstable, most of all where that element is among its competing phases.", "r²SCAN can give a metal moments that are too large, or that the real one lacks, and can choose the wrong order."], "caution": "The crystal's structure or ground state is in some doubt; see the notes after the results.", "values": {"plasma_frequency_eV": 2.99, "rms_fermi_velocity_1e5_m_per_s": 2.18, "resistivity_times_mean_free_path_1e-16_ohm_m2": 13.7, "lowest_plasma_frequency_eV": 2.45, "highest_plasma_frequency_eV": 3.27, "resistivity_times_mean_free_path_along_best_axis_1e-16_ohm_m2": 11.9, "resistivity_times_mean_free_path_along_worst_axis_1e-16_ohm_m2": 19.1, "spin_polarisation_of_current_percent": 14}, "structure": {"cell": {"a": 10.739, "b": 3.461, "c": 5.653, "beta": 108.75}, "sites": [["V", "4i", 0.4394, 0, 0.6716], ["Fe", "2a", 0, 0, 0], ["Ni", "4i", 0.108, 0, 0.6659], ["Ni", "4i", 0.224, 0, 0.3333], ["Ni", "4i", 0.3324, 0, 0.9967]], "relaxed_in": "r²SCAN", "starting_structure": "a calculated one from the Alexandria database"}, "ground_state": {"method": "r²SCAN", "program": "dft", "energy_above_hull_meV_per_atom": 94, "magnetic_order": "ferrimagnetic", "kind_of_order_is_decided_in_this_method": false}, "notes_on_the_results": {"notes": ["The plasma frequency is 3.27 eV along b, 3.18 at 21° from c and 2.45 at 9° from [101], with a root mean square of 2.99.", "The resistivity times λ is 11.9 × 10⁻¹⁶ Ω m² along b, 12.2 at 18° from c and 19.1 at 18° from the normal to the bc plane, with a harmonic mean of 13.7.", "The mean plasma frequency is 2.25 eV for the majority spin and 1.96 eV for the minority spin, which add in squares. In these sums the two spins have 0.25 and 0.55 states per eV and atom, with root-mean-square velocities of 2.96 and 1.72 × 10⁵ m/s. With one relaxation time, the current's spin polarisation is 14%, in favour of the majority spin.", "The remaining notes are on the crystal's structure and ground state.", "The magnetic order is undecided, since the lowest states are too close to rank with confidence."]}, "run_times": {"this_property": ["r²SCAN single point with band energies, 9 runs (9 atoms, 1,024 k-points, spin-polarised): from 28 s (bands at 320 k-points) to 1.8 min (bands at 279 k-points) on 16 vCPUs, summing to 6.3 min.", "BoltzTraP2, band interpolation and Boltzmann transport, 3 runs (9 atoms): from 6 s (15 bands, 218 irreducible k-points) to 16 s (16 bands, 1,513 irreducible k-points) on 4 vCPUs (AMD EPYC), summing to 30 s.", "Together these used 1.7 vCPU-hours."]}}